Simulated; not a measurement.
{"formula": "Ba2Cu2UTe5", "space_group": "C2/m", "property": "Bader charges", "method": {"name": "r²SCAN+rVV10, with Bader's analysis of the density", "program": "our DFT code", "known_error": "In our tests on over 100 crystals, our DFT code's and VASP's mean charges of an element differed by 0.01 e in the median, and by about 0.3 e at most, in perchlorates, where our DFT code's match a calculation with all the electrons."}, "notes": ["Sites are numbered by element in the order of the structure's list, and are given only where an element's atoms differ by 0.05 e or more.", "A Bader charge is not an oxidation state: in a salt it's usually smaller, and in an alloy it also counts how the atoms share the space.", "Our own script averages the atoms' charges, and gives any maximum of the density on a bond between two like atoms of a non-metal or metalloid to those atoms.", "The values leave out spin–orbit coupling.", "The remaining notes are on the crystal's structure and ground state.", "A partly filled 5f shell has several states in r²SCAN, and a calculation can end in one that is up to 0.1 eV per atom above the lowest, with another gap and another ranking of the magnetic orders.", "The ground state's moments on uranium are the spins alone, without the orbital moments that spin–orbit coupling brings. The real moments on uranium, and their order, may be quite different, or they may vanish.", "r²SCAN+rVV10 can choose the wrong magnetic order, or give one to a crystal that really has none."], "caution": "The crystal's structure or ground state is in some doubt; see the notes after the results.", "values": {"mean_charges_e": {"Ba": 1.4, "Cu": 0.18, "U": 1.75, "Te": -0.98}, "charges_of_unlike_sites_e": {"Te1": -1.05, "Te2": -0.91, "Te3": -1.02}, "mean_basin_volumes_Å3": {"Ba": 28.1, "Cu": 16.0, "U": 22.5, "Te": 40.1}}, "structure": {"cell": {"a": 14.982, "b": 4.468, "c": 10.327, "beta": 115.81}, "sites": [["Ba", "4i", 0.1748, 0, 0.7019], ["Cu", "4i", 0.4502, 0, 0.715], ["U", "2a", 0, 0, 0], ["Te", "2d", 0, 0.5, 0.5], ["Te", "4i", 0.1488, 0, 0.3146], ["Te", "4i", 0.3788, 0, 0.0627]], "relaxed_in": "r²SCAN+rVV10", "starting_structure": "a calculated one, made by putting other elements into a structure from the Materials Project or the Crystallography Open Database and relaxing it with the learned potential PET-OMat"}, "ground_state": {"method": "r²SCAN+rVV10", "program": "our DFT code", "energy_above_hull_meV_per_atom": 0, "magnetic_order": "antiferromagnetic"}, "notes_on_the_results": {"notes": ["The remaining notes are on the crystal's structure and ground state.", "The ground state's band edges weren't searched for again with spin–orbit coupling, so its gap with that may be too wide.", "In r²SCAN+rVV10, a gap as narrow as this crystal's is often half the real one, or less."]}, "run_times": {"this_property": ["Our DFT code, r²SCAN+rVV10 single point with Bader charges (20 atoms, 144 k-points, spin-polarised): 24 min on 16 vCPUs (Intel Xeon)."]}}